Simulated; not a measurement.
{"formula": "CsTaBr6", "space_group": "F-43m", "property": "effective masses", "method": {"name": "r²SCAN+rVV10 without spin–orbit coupling or phonons, as the bare bands' conductivity masses, averaged over each edge's carriers at 300 K", "program": "The DFT code and BoltzTraP2 26.3.1", "known_error": "In our tests against HSE06 with spin–orbit coupling, r²SCAN's mean masses were 8% off for the electrons of 12 semiconductors and 13% off for the holes of nine, which were mostly too light."}, "notes": ["The distance to the next band is the least at one k-point, among the states within 0.1 eV of the edge.", "Spin–orbit coupling on its heavy atoms can change the masses markedly.", "Spin–orbit coupling splits a degenerate valence top, and in our tests on nine cubic crystals made the holes' density-of-states mass 1.8 times lighter.", "The remaining notes are on the crystal's structure and ground state.", "The gap of a halide in r²SCAN+rVV10 is typically 25 to 35% too narrow, by our tests.", "With spin–orbit coupling a gap in r²SCAN+rVV10 is usually too narrow, so it needn't be nearer the real one than the gap without."], "caution": "Some of these results are doubtful; see the notes after them.", "values": {"electron_mass_mₑ": 1.6, "electron_density_of_states_mass_mₑ": 4.9, "effective_density_of_conduction_states_at_300_K_per_cm3": 2.8e+20, "conduction_bottom_at": "X", "distance_to_the_next_conduction_band_eV": 0.0, "hole_mass_mₑ": 1.8, "hole_density_of_states_mass_mₑ": 7.3, "effective_density_of_valence_states_at_300_K_per_cm3": 4.9e+20, "valence_top_at": "Γ", "distance_to_the_next_valence_band_eV": 0.0}, "structure": {"cell": {"a": 10.579}, "sites": [["Cs", "4a", 0, 0, 0], ["Ta", "4c", 0.25, 0.25, 0.25], ["Br", "24g", 0.0117, 0.25, 0.25]], "relaxed_in": "r²SCAN+rVV10", "starting_structure": "a calculated one, made by putting other elements into a structure from the Materials Project or the Crystallography Open Database and relaxing it with the learned potential PET-OMat"}, "ground_state": {"method": "r²SCAN+rVV10", "program": "dft", "energy_above_hull_meV_per_atom": 31, "magnetic_order": "none"}, "notes_on_the_results": {"notes": ["Three bands meet at the valence top, to within 5 meV.", "With spin–orbit coupling the conduction bottom is at Γ, so the electrons' masses may differ from these.", "The remaining notes are on the crystal's structure and ground state.", "The crystal lies 31 meV per atom above another structure of this formula, one built by analogy with a form of CsTaI₆, in space group C2/c."]}, "run_times": {"this_property": ["r²SCAN+rVV10 single point with band energies, 2 runs (8 atoms, 3×3×3 k-mesh): 7 s (bands at 1 k-point) and 16 s (bands at 16 k-points) on 4 vCPUs (Intel Xeon).", "r²SCAN+rVV10 single point with band energies, 4 runs (8 atoms, 3×3×3 k-mesh): from 6 s (bands at 80 k-points) to 24 s (bands at 320 k-points) on 16 vCPUs, summing to 57 s.", "BoltzTraP2, band interpolation and Boltzmann transport (8 atoms, 9 bands, 225 irreducible k-points): 5 s on 4 vCPUs (AMD EPYC).", "Together these used 17 vCPU-minutes."]}}